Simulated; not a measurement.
{"formula": "Bi4In2S9", "space_group": "P-3c1", "property": "surface energy and band edges", "of": {"face": "(0 0 0 1)", "termination": "Bi, with 3 S at 1.22 Å and In at 2.43 Å beneath it as cut"}, "method": {"name": "r²SCAN+rVV10 on a slab, with HSE06 for the band edges that are marked so", "program": "dft", "known_error": "In our tests on ten faces, ionisation energies were on average 0.4 eV off in HSE06 and 0.8 in r²SCAN, and up to 1.1 and 1.7 too low (MgO), and seven faces' affinities 0.3 and 0.4 eV off on average, and up to 0.9 and 1.2; the surface energy is untested."}, "notes": ["The cut breaks 14.6 Bi–S (2.90 Å) bonds per nm², for the two new faces together.", "The slab is bare and stoichiometric. A learned potential (PET-OMat) chose its cut and starting positions, from which r²SCAN+rVV10 relaxed it, with its middle held. A reconstruction may have been missed.", "The remaining notes are on the crystal's structure and ground state.", "The ground state's band edges weren't searched for again with spin–orbit coupling, so its gap with that may be too wide. The ground state's two gaps alone don't show whether spin–orbit coupling has inverted the bands.", "Without spin–orbit coupling, the gap in r²SCAN+rVV10 of a compound of Pb, Bi or Po can be far wider than the real one, as it is in PbTe and Bi₂Te₃.", "With spin–orbit coupling a gap in r²SCAN+rVV10 is usually too narrow, unless the bands are inverted, so it needn't be nearer the real one than the gap without."], "caution": "Some of these results are doubtful; see the notes after them.", "structure": {"cell": {"a": 6.896, "c": 18.559}, "sites": [["Bi", "4d", "1/3", "2/3", 0.02], ["Bi", "4d", "1/3", "2/3", 0.3137], ["In", "4c", 0, 0, 0.1509], ["S", "6f", 0.2833, 0, 0.25], ["S", "12g", 0.0316, 0.348, 0.9142]], "relaxed_in": "r²SCAN+rVV10", "starting_structure": "a calculated one from the Alexandria database", "slab": {"atoms": 60, "thickness_A": 37.1, "surface_cell": {"a": 6.9, "b": 6.9, "gamma": 120.0}}}, "values": {"surface_energy_J_per_m2": 0.39, "ionisation_energy_eV": 4.73, "electron_affinity_eV": 3.78, "ionisation_energy_hse06_eV": 4.91, "electron_affinity_hse06_eV": 3.65, "gap_at_face_eV": 0.95, "tensile_surface_stress_averaged_over_directions_N_per_m": 0.8, "outer_atoms_move_out_from_slab_middle_A": {"Bi": -0.31}}, "ground_state": {"method": "r²SCAN+rVV10", "program": "dft", "energy_above_hull_meV_per_atom": 69, "magnetic_order": "none"}, "notes_on_the_results": {"notes": ["The values leave out spin–orbit coupling, which takes the crystal's gap from 0.95 to 0.61 eV, and can move both band edges. If it inverts the bands, the real face may have states that cross the gap.", "Another cut of this face gives 0.32 J/m², as the mean of its two sides."]}, "run_times": {"this_property": ["The learned potential PET-OMat, first guess at the structure, which DFT may not use (30 atoms): 9 s on 4 vCPUs (Intel Xeon).", "The learned potential PET-OMat, screening and relaxations of candidate slabs, 4 runs: from 2.4 min (at most 128 atoms, 1 face) to 7.0 min (at most 128 atoms, 13 faces) on 16 vCPUs (AMD EPYC), summing to 17 min.", "r²SCAN+rVV10 single point, 12 runs: from 11 s (30 atoms, 25 k-points, cell with vacuum) to 2.1 min (120 atoms, 10 k-points, cell with vacuum) on 16 vCPUs (AMD EPYC), summing to 10 min.", "r²SCAN+rVV10 single point, 2 runs (30 atoms, 9 k-points, cell with vacuum): 18 to 27 s each on 4 vCPUs (AMD EPYC).", "r²SCAN+rVV10 single point, 3 runs (30 atoms): from 19 s (50 k-points) to 2.5 min (70 k-points) on 4 vCPUs, summing to 4.6 min.", "r²SCAN+rVV10 relaxation in a fixed cell, 8 runs (cell with vacuum): from 16 s (30 atoms, 16 k-points, 6 steps) to 3.0 min (90 atoms, 4 k-points, 15 steps) on 16 vCPUs (AMD EPYC), summing to 10 min.", "r²SCAN+rVV10 single point with band energies, 4 runs: from 10 s (30 atoms, 36 k-points, bands at 1 k-point) to 2.9 min (120 atoms, 10 k-points, bands at 10 k-points, cell with vacuum) on 16 vCPUs (AMD EPYC), summing to 4.5 min.", "HSE06 single point (30 atoms, 36 k-points): 38 s on 32 vCPUs (AMD EPYC).", "HSE06 single point, 3 runs (cell with vacuum): from 43 s (30 atoms, 9 k-points) to 6.9 min (90 atoms, 3 k-points) on 16 vCPUs (AMD EPYC), summing to 8.6 min.", "Together these used 14 vCPU-hours.", "These runs were for 5 cuts of its faces together."]}}